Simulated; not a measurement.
{"formula": "Cs3Pm3PaS8", "space_group": "R-3m", "property": "orbital make-up of the electronic states", "method": {"name": "r²SCAN+rVV10, with Löwdin's projections of the states", "program": "our DFT code", "known_error": "In our tests on 61 crystals, our DFT code and VASP agreed within 0.05 eV on a centre and 1 point on a share nine times in ten, but another choice of orbitals often changes a share by 10 to 60% of itself, and typically moves a centre by 0.1 eV, or by 0.3 for an early metal's d and 0.7 for a metal's p."}, "notes": ["Our DFT code projects the states on free atoms' orbitals, made orthogonal by Löwdin's method, and our own script averages over energy, so counts and shares are approximate.", "A shell's centre is the mean energy of the middle 80% of its filled states, over all its element's atoms, and its marks are the means around their 10% and 90% points. Its count includes its share of the bonds, so a formally empty shell has one too.", "Energies are from the valence-band top, and states are counted down to −12 eV, or −17 for Cs 5p, Pm 5d, Pa 6d and S 3p. A shell may have gaps between its marks, so its centre is a mean and needn't be a level. Weight in a distant band can pull a mark far out, and the centre too.", "In reality the 5f states of Pa are much changed by spin–orbit coupling and by correlation, which are left out, so their figures are only a rough guide.", "The shares of the highest filled and the lowest empty state are means over any states that are degenerate with them. Those within 0.3 eV can differ, since a flatter band nearby can outweigh that state.", "The rest of the states lies in shells that aren't named, such as most elements' outer s, or in no orbital, as between the atoms. Most metals' empty p shells aren't projected on, so their neighbours' counts and shares take in part of that weight.", "The empty d shell of Cs isn't projected on, so the other atoms' shares take in part of that weight.", "The d shells of Pm and Pa are wide enough to take in part of the neighbours' states, so their weight in the filled states can be too high.", "These states are calculated without spin–orbit coupling, which would split Cs 5p.", "The remaining notes are on the crystal's structure and ground state.", "Few compounds of Pa have been made, so a missing competing phase is likelier than usual.", "Pm is calculated as trivalent, with its 4f electrons held in the core, so their moment and levels are left out. Its PAW file is pslibrary's, regenerated with an added f projector that was set by agreement with VASP.", "A partly filled 5f shell has several states in r²SCAN, and a calculation can end in one that is up to 0.1 eV per atom above the lowest, with another gap and another ranking of the magnetic orders.", "r²SCAN puts the filled 5f levels of protactinium too high and the empty ones too low, so the real gap may be much wider than r²SCAN's.", "The ground state's values with spin–orbit coupling are our DFT code's without it, plus the changes that VASP finds in r²SCAN, since our DFT code can't add it with our PAW files that hold 4f electrons in the core.", "r²SCAN+rVV10 can choose the wrong magnetic order, or give one to a crystal that really has none."], "caution": "The crystal's structure or ground state is in some doubt; see the notes after the results.", "structure": {"cell": {"a": 8.27, "c": 24.435}, "sites": [["Cs", "9d", 0.5, 0, 0.5], ["Pm", "9e", 0.5, 0, 0], ["Pa", "3a", 0, 0, 0], ["S", "6c", 0, 0, 0.2716], ["S", "18h", 0.162, 0.838, 0.0605]], "relaxed_in": "r²SCAN+rVV10", "starting_structure": "a calculated one from the Alexandria database"}, "values": {"filled_shells": {"Cs 5p": {"electrons_per_atom": 6.0, "centre_eV": -9.76, "lower_mark_eV": -10.2, "upper_mark_eV": -9.5}, "Pm 5d": {"electrons_per_atom": 1.7, "centre_eV": null, "lower_mark_eV": null, "upper_mark_eV": -3.0}, "Pa 6d": {"electrons_per_atom": 2.4, "centre_eV": null, "lower_mark_eV": null, "upper_mark_eV": -3.4}, "Pa 5f": {"electrons_per_atom": 1.8, "centre_eV": -1.28, "lower_mark_eV": -3.4, "upper_mark_eV": 0.0}, "S 3p": {"electrons_per_atom": 4.8, "centre_eV": -3.39, "lower_mark_eV": -4.4, "upper_mark_eV": -2.5}}, "shares_within_0.3_eV_of_the_valence_band_top_percent": {"Pa 5f": 95, "Pm 5d": 2, "S 3p": 1, "the rest": 1}, "shares_within_0.3_eV_of_the_conduction_band_bottom_percent": {"Pm 5d": 46, "Pa 6d": 19, "S 3p": 9, "Pa 5f": 6, "the rest": 20}, "shares_of_the_highest_filled_state_percent": {"Pa 5f": 99}, "shares_of_the_lowest_empty_state_percent": {"Pm 5d": 45, "Pa 6d": 23, "S 3p": 9, "the rest": 23}, "other_spins_edge_below_the_valence_band_top_eV": 2.23, "other_spins_edge_above_the_conduction_band_bottom_eV": 0.07, "top_and_bottom_have_opposite_spins": false}, "ground_state": {"method": "r²SCAN+rVV10", "program": "our DFT code", "energy_above_hull_meV_per_atom": 8, "magnetic_order_without_4f_moments": "ferromagnetic", "kind_of_order_is_decided_in_this_method": false}, "notes_on_the_results": {"notes": ["Part of Pm 5d lies far down, among the s bands, which pull its lower mark down to −12.6 eV, and can pull its centre too, which comes out at −4.59 eV, so neither is given as a value.", "Part of Pa 6d lies far down, among the s bands, which pull its lower mark down to −13.3 eV, and can pull its centre too, which comes out at −5.56 eV, so neither is given as a value.", "The highest energy at which Cs 5p holds most of the states is −9.45 eV, and the next band begins 4.45 eV above that.", "The remaining notes are on the crystal's structure and ground state.", "The ground state's moments on protactinium are the spins alone, without the orbital moments that spin–orbit coupling brings. The real moments on protactinium, and their order, may be quite different, or they may vanish.", "The magnetic order is undecided, since the lowest states are too close to rank with confidence. The spins lie 8.3 Å or more apart and hardly couple, so they would be paramagnetic at all but the lowest temperatures.", "The gap depends on the order: in r²SCAN+rVV10 and on the same k-points, another state, with opposed spins and no net moment, has a gap that is 0.06 eV wider.", "The ground state's band edges weren't searched for again with spin–orbit coupling, so its gap with that may be too wide."]}, "run_times": {"this_property": ["Our DFT code, r²SCAN+rVV10 single point with density of states (15 atoms, 5×5×5 k-mesh, 8×8×8 k-mesh for the density of states, spin-polarised): 83 s on 16 vCPUs (Intel Xeon)."]}}